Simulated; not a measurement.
{"formula": "CaAgAs", "space_group": "Pnma", "property": "effective masses", "method": {"name": "r²SCAN without spin–orbit coupling or phonons, as the bare bands' conductivity masses, averaged over each edge's carriers at 300 K", "program": "The DFT code and BoltzTraP2 26.3.1"}, "notes": ["A carrier's mass is the harmonic mean over directions.", "The distance to the next band is the least at one k-point, among the states within 0.1 eV of the edge."], "caution": "Some of these results are doubtful; see the notes after them.", "values": {"electron_mass_mₑ": 0.13, "electron_masses_by_direction_mₑ": {"along b": 0.08, "along a": 0.13, "along c": 0.33}, "electron_density_of_states_mass_mₑ": 0.18, "effective_density_of_conduction_states_at_300_K_per_cm3": 2e+18, "conduction_bottom_at": "Γ", "distance_to_the_next_conduction_band_eV": 0.44, "hole_mass_mₑ": 0.16, "hole_masses_by_direction_mₑ": {"along b": 0.068, "along c": 0.35, "along a": 0.93}, "hole_density_of_states_mass_mₑ": 0.25, "effective_density_of_valence_states_at_300_K_per_cm3": 3.2e+18, "valence_top_at": "Γ", "distance_to_the_next_valence_band_eV": 0.39}, "structure": {"cell": {"a": 7.294, "b": 4.285, "c": 8.241}, "sites": [["Ca", "4c", 0.0339, 0.25, 0.1838], ["Ag", "4c", 0.1341, 0.25, 0.558], ["As", "4c", 0.2496, 0.25, 0.8752]], "relaxed_in": "r²SCAN", "starting_structure": "a calculated one from the Open Quantum Materials Database"}, "ground_state": {"method": "r²SCAN", "program": "dft", "energy_above_hull_meV_per_atom": 14, "magnetic_order": "none"}, "notes_on_the_results": {"notes": ["The gap of these bands, 0.21 eV, is well under HSE06's with spin–orbit coupling, 0.40, so a light band's mass is probably too light.", "The remaining notes are on the crystal's structure and ground state.", "The crystal lies 14 meV per atom above another structure of this formula, a measured one (COD 7209305) in space group P-62m.", "In r²SCAN, a gap as narrow as this crystal's is often half the real one, or less."], "on_the_method": {"known_error": "These bands' gap is far from HSE06's, which our tests don't cover, and a light band's mass can then be off by a factor of two or more."}}, "run_times": {"this_property": ["r²SCAN single point with band energies, 2 runs (12 atoms, 90 k-points): 11 s (bands at 1 k-point) and 23 s (bands at 52 k-points) on 4 vCPUs (AMD EPYC).", "r²SCAN single point with band energies, 5 runs (12 atoms, 90 k-points): from 13 s (bands at 120 k-points) to 17 s (bands at 320 k-points) on 16 vCPUs (AMD EPYC), summing to 75 s.", "BoltzTraP2, band interpolation and Boltzmann transport (12 atoms, 4 bands, 473 irreducible k-points): 18 s on 4 vCPUs (AMD EPYC).", "Together these used 23 vCPU-minutes."]}}